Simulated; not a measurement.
{"formula": "ScIrGa", "space_group": "Pnma", "property": "relaxed structure and formation energy", "method": {"name": "r²SCAN", "program": "our DFT code", "known_error": "On alloys and other crystals with few anions or none in our tests, it missed measured formation enthalpies by 0.05 eV per atom and volumes by 1.5% on average. Its competing phases and elements may have used any of our builds. Put on one zero, their energies agreed within 0.13 meV per atom in nine of ten, but about one magnetic run in fifty ended in another state."}, "notes": ["A learned potential took the relaxation's first steps, and DFT finished it. No distortion of lower symmetry was looked for, except any that an order of spins or orbitals brings, so the crystal may be unstable against one.", "The values with spin–orbit coupling rest on a further run, with no atom moved. All the others leave it out. In our tests on six compounds, our DFT code and VASP differed by 0.01 eV per atom on average in the coupling's effect on the formation energy.", "The hull is built from a list of measured and predicted phases of these elements, in the same method. Most of those were relaxed by a learned potential and then loosely by DFT, which in a few left the potential's cell as it was.", "In our tests the cohesive energies of 22 transition metals missed by 0.4 eV per atom on average, and a compound carries its elements' errors in proportion.", "The states at the Fermi level are averaged over about 0.1 eV.", "The formation energy is relative to hcp Sc (ferromagnetic in r²SCAN, unlike the real metal; the moments lower that metal by about 40 meV per Sc atom), fcc Ir and α-Ga.", "Our list of phases has no other structure of this formula, so none was compared."], "structure": {"cell": {"a": 6.38, "b": 4.257, "c": 7.491}, "sites": [["Sc", "4c", 0.0215, 0.25, 0.1845], ["Ir", "4c", 0.2604, 0.25, 0.8882], ["Ga", "4c", 0.1584, 0.25, 0.5651]], "relaxed_in": "r²SCAN", "before_relaxation": {"source": "a calculated one from the Alexandria database", "space_group": "Pnma", "cell": {"a": 6.363, "b": 4.315, "c": 7.543}, "sites": [["Sc", "4c", 0.0208, 0.25, 0.1898], ["Ir", "4c", 0.2592, 0.25, 0.8937], ["Ga", "4c", 0.1645, 0.25, 0.5682]]}}, "values": {"formation_energy_eV_per_atom": -0.936, "energy_above_hull_meV_per_atom": 9, "cohesive_energy_eV_per_atom": 5.6, "band_gap_eV": 0.0, "states_at_fermi_level_per_eV_per_atom": 0.5, "unenhanced_sommerfeld_coefficient_mJ_per_K2_per_mol_of_atoms": 1.19, "density_g_per_cm3": 10.02, "volume_Å3_per_atom": 16.95, "magnetic_order": "none", "formation_energy_with_spin_orbit_eV_per_atom": -0.924, "band_gap_with_spin_orbit_eV": 0.0, "states_at_fermi_level_with_spin_orbit_per_eV_per_atom": 0.5, "dimensions_of_bonding": 3, "is_polar": false, "nearest_neighbours_Å": {"Ir–Ga": 2.51, "Sc–Ir": 2.69}, "neighbours": {"Sc": "5 Ir (1 at 2.69, 2 at 2.84 and 2 at 2.97 Å), 6 Ga (2 at 2.98, 2 at 3.06 and 2 at 3.08 Å) and 4 Sc (2 at 3.34 and 2 at 3.50 Å)", "Ir": "4 Ga (1 at 2.51 and 3 at 2.56 Å) and 5 Sc (1 at 2.69, 2 at 2.84 and 2 at 2.97 Å)", "Ga": "4 Ir (1 at 2.51 and 3 at 2.56 Å), 6 Sc (2 at 2.98, 2 at 3.06 and 2 at 3.08 Å) and 2 Ga at 3.09 Å"}, "shortest_distances_of_other_pairs_Å": {"Ir–Ir": 3.8}, "lowest_mixture_of_other_formulas": [{"formula": "Sc6Ir5Ga7", "space_group": "P6_3/mcm", "share_of_atoms": 0.75, "formation_energy_eV_per_atom": -0.943, "structure_is_from": "OQMD"}, {"formula": "ScIr2Ga", "space_group": "Fm-3m", "share_of_atoms": 0.167, "formation_energy_eV_per_atom": -0.872, "structure_is_from": "the Materials Project"}, {"formula": "ScIr", "space_group": "Pm-3m", "share_of_atoms": 0.083, "formation_energy_eV_per_atom": -1.122, "structure_is_from": "the Materials Project"}], "energy_above_that_mixture_meV_per_atom": 9}, "notes_on_the_results": {"notes": ["The relaxed crystal is itself among the listed phases, one built by analogy with a form of YIrGa.", "No lower state came from starting with parallel or opposed spins."]}, "run_times": {"relaxation_and_ground_state": ["The learned potential PET-MAD, first guess at the structure, which DFT may not use (12 atoms): 21 s on 4 vCPUs (Intel Xeon).", "Our DFT code, r²SCAN single point, 9 runs (12 atoms): from 10 s (144 k-points, light settings) to 30 s (144 k-points, spin-polarised, light settings) on 4 vCPUs (AMD EPYC), summing to 3.0 min.", "Our DFT code, r²SCAN single point, 3 runs (spin-polarised, light settings): from 8 s (12 atoms, 144 k-points) to 19 s (24 atoms, 72 k-points) on 16 vCPUs (AMD EPYC), summing to 46 s.", "Our DFT code, r²SCAN relaxation, 2 runs (12 atoms): 11 s (200 k-points, 6 steps) and 15 s (432 k-points, 5 steps) on 16 vCPUs (AMD EPYC).", "Our DFT code, r²SCAN single point with band energies (12 atoms, 224 k-points, bands at 212 k-points): 15 s on 16 vCPUs (AMD EPYC).", "Our DFT code, r²SCAN single point with density of states (12 atoms, 108 k-points, 864-point k-mesh for the density of states): 7 s on 16 vCPUs (AMD EPYC).", "Our DFT code, r²SCAN+SOC single point with density of states (12 atoms, 108 k-points, 864-point k-mesh for the density of states): 43 s on 16 vCPUs (AMD EPYC).", "Together these used 50 vCPU-minutes."]}}